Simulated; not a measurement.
{"formula": "Sc2HfCu3", "space_group": "Cmmm", "property": "optical response and colour of a metal", "method": {"name": "r²SCAN", "program": "dft", "known_error": "In our tests on 21 metals, its reflectance near 633 nm missed the measured one by 4 percentage points in the median, but by 19 to 28 in copper, TiN and AuAl₂, and in an earlier test by 38 in VN."}, "notes": ["The spectrum is that of independent particles, without local fields or spin–orbit coupling. The free electrons' damping isn't calculated, but taken as 0.1 eV. The transitions between bands are smeared by 0.1 eV, and their lifetimes, which would smooth peaks and dips, are left out.", "A reflectance is a flat surface's at normal incidence, and the colour is that of its mirror reflection in daylight. They and ε are means over polarisations. The film is free-standing and has that mean ε, and the sunlight is AM1.5G. The sphere is far smaller than the wavelength, and a value for a range is a mean over photon energy. The dip is the lowest clear local minimum from 390 to 750 nm, and its place is only rough.", "r²SCAN puts the filled d bands of Cu too high, so any transitions from them begin too low, in a true metal by some tenths of an eV.", "The lowest plasmon is taken as the first energy at which ε₁ rises through zero with an ε₂ under 2, or under 5 if that zero is sharp. The strongest peak of energy loss can lie far higher. Over 8 eV ε₁ often grazes zero, so the plasmon can be many eV wide, and another zero could have counted. Its energy hasn't been tested against measurement."], "structure": {"cell": {"a": 4.581, "b": 13.753, "c": 3.217}, "sites": [["Sc", "4i", 0, 0.3311, 0], ["Hf", "2a", 0, 0, 0], ["Cu", "2c", 0.5, 0, 0.5], ["Cu", "4j", 0, 0.1603, 0.5]], "relaxed_in": "r²SCAN", "starting_structure": "a calculated one from the Alexandria database"}, "values": {"unscreened_plasma_energy_of_free_electrons_eV": 4.48, "least_unscreened_plasma_energy_over_polarisations_eV": 4.25, "polarisation_of_plasmon_and_onset": "along c", "lowest_plasmon_eV": 13.34, "interband_onset_eV": null, "reflectance_percent": {"450 nm": 33, "550 nm": 40, "633 nm": 47, "650 nm": 48}, "permittivity_at_633_nm": {"ε1": -2.2, "ε2": 9.6}, "dip_in_reflectance": {"wavelength_nm": 460, "reflectance_percent": 33}, "interband_ε2": {"0.5 eV": 68, "0.75 eV": 42, "1 eV": 22, "1.25 eV": 13, "1.5 eV": 11, "2 eV": 9.2, "3 eV": 8.6, "5 eV": 7.6}, "plasmonic_quality_−ε1/ε2_at_633_nm": 0.22, "colour_CIELAB": {"L*": 70, "a*": 3, "b*": 9, "C*": 10}, "sunlight_absorbed_by_an_opaque_piece_percent": 44, "daylight_through_a_10_nm_film_percent": 45, "width_of_hyperbolic_range_eV": 0.0, "absorption_of_a_small_sphere_in_water_um2_per_um3": {"400 to 700 nm": 23, "700 to 1350 nm": 8.7}, "mean_interband_ε2_from_800_to_2500_nm": 28}, "ground_state": {"method": "r²SCAN", "program": "dft", "energy_above_hull_meV_per_atom": 34, "magnetic_order": "none"}, "notes_on_the_results": {"notes": ["The free electrons' plasma energy is 4.48 eV (4.2 along a, 4.3 along b and 4.8 along c). The plasmon is given for light polarised along c, where the crystal conducts best. That polarisation's ε₁ first rises through zero at 2.28 eV, but with an ε₂ of 8.2 that is too damped to count as a plasmon. The lowest zero that is sharp, or has little loss, is the plasmon at 13.34 eV.", "Up to 8 eV, the mean ε₂ of the transitions between bands has local peaks of 11 at 3.7 eV and 10 at 5.6 eV. For light polarised along c, the ε₂ of the transitions between bands is already over 1 at 0.3 eV, the lowest energy that is looked at, so no onset is given. A clear window, in which it stays under 1 just above the plasmon, is looked for only where the plasmon lies under 5 eV.", "The absorption of a small sphere of it in water has no strong, clear peak between 0.5 and 5 eV, but rises to 51 μm² per μm³ by 5 eV. The sphere's plasmon needs ε₁ near −3.5 and a small ε₂.", "From 4.53 eV to 4.79 eV, ε₁ is negative for one polarisation and positive for another. But to count as hyperbolic it has to be larger in size than ε₂ in both, and no such range is 0.05 eV wide. Within that stretch it comes nearest at 4.64 eV, where ε is 0.41 + 8.8i along a, 1.1 + 8.7i along b and −0.38 + 8.7i along c."]}, "run_times": {"this_property": ["r²SCAN single point with independent-particle optics (6 atoms, 560 k-points, 140-point k-mesh for the optics, 100 bands, k·p interpolation between the k-points): 51 s on 4 vCPUs (AMD EPYC)."]}}